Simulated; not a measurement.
{"formula": "NiRuP6", "space_group": "C2/m", "property": "orbital make-up of the electronic states", "method": {"name": "r²SCAN, with Löwdin's projections of the states", "program": "our DFT code", "known_error": "In our tests on 61 crystals, our DFT code and VASP agreed within 0.05 eV on a centre and 1 point on a share nine times in ten, but another choice of orbitals often changes a share by 10 to 60% of itself, and typically moves a centre by 0.1 eV, or by 0.3 for an early metal's d and 0.7 for a metal's p."}, "notes": ["Our DFT code projects the states on free atoms' orbitals, made orthogonal by Löwdin's method, and our own script averages over energy, so counts and shares are approximate.", "A shell's centre is the mean energy of the middle 80% of its filled states, over all its element's atoms, and its marks are the means around their 10% and 90% points. Its count includes its share of the bonds, so a formally empty shell has one too.", "Energies are from the Fermi level, and states are counted down to −12 eV, or −17 for P 3p. A shell may have gaps between its marks, so its centre is a mean and needn't be a level. Weight in a distant band can pull a mark far out, and the centre too.", "Densities of states are of both spins, and are converged to about 5%, except beside narrow peaks and in dips. Those at the Fermi level are averaged over about 0.1 eV, so beside a steep edge they take in its tail.", "The rest of the states lies in shells that aren't named, such as most elements' outer s, or in no orbital, as between the atoms. Most metals' empty p shells aren't projected on, so their neighbours' counts and shares take in part of that weight."], "structure": {"cell": {"a": 11.104, "b": 7.934, "c": 7.903, "beta": 134.6}, "sites": [["Ni", "4e", 0.25, 0.25, 0], ["Ru", "4f", 0.25, 0.25, 0.5], ["P", "4i", 0.146, 0, 0.2856], ["P", "4i", 0.1471, 0, 0.0033], ["P", "8j", 0.0017, 0.3581, 0.8545], ["P", "8j", 0.1419, 0.1469, 0.6452]], "relaxed_in": "r²SCAN", "starting_structure": "a calculated one from the Alexandria database"}, "values": {"filled_shells": {"Ni 3d": {"electrons_per_atom": 8.7, "centre_eV": -3.44, "lower_mark_eV": -5.2, "upper_mark_eV": -2.4}, "Ru 4d": {"electrons_per_atom": 7.4, "centre_eV": -2.94, "lower_mark_eV": -6.4, "upper_mark_eV": -1.2}, "P 3p": {"electrons_per_atom": 3.4, "centre_eV": -4.49, "lower_mark_eV": -9.6, "upper_mark_eV": -1.5}}, "states_at_the_fermi_level_per_eV_per_atom": 0.069, "mean_states_per_eV_per_atom_in_ranges_from_the_fermi_level": {"−1.5 to 0 eV": 0.33, "−0.3 to 0 eV": 0.059, "0 to 0.3 eV": 0.091, "0 to 1.5 eV": 0.29}, "shares_at_the_fermi_level_percent": {"P 3p": 44, "Ni 3d": 27, "Ru 4d": 9, "the rest": 20}, "states_at_the_fermi_level_per_eV_per_atom_of_its_element": {"Ni 3d": 0.15, "Ru 4d": 0.05, "P 3p": 0.041}}, "ground_state": {"method": "r²SCAN", "program": "our DFT code", "energy_above_hull_meV_per_atom": 31, "magnetic_order": "none"}, "notes_on_the_results": {"notes": ["Within 1.5 eV of the Fermi level the density of states, per eV and atom and averaged over about 0.1 eV, is highest (0.76) at −1.35 eV. Within 1.5 eV of the Fermi level it is lowest (0.052) at −0.20 eV."]}, "run_times": {"this_property": ["Our DFT code, r²SCAN single point with density of states (16 atoms, 7×7×7 k-mesh, 12×12×12 k-mesh for the density of states): 58 s on 16 vCPUs (AMD EPYC)."]}}